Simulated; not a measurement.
{"formula": "Sb2S3", "space_group": "Pnma", "property": "the optical frequencies, with the atoms that move in each", "method": {"name": "lattice dynamics at Γ, starting from the crystal as relaxed in r²SCAN+D4", "program": "our DFT code", "run_in": "r²SCAN+D4", "as_run": ["Our DFT code calculated the vibrations at Γ from displacements in r²SCAN+D4, for the relaxed crystal."], "in_general": "The harmonic frequencies at the zone centre of the primitive cell are calculated in the ground state's own method and magnetic order, for a metal or an insulator. They leave out the longitudinal shift, anharmonicity and the rest of the zone, so they can't show that a crystal is stable. Against 15 or more crystals' measurements, r²SCAN's and HSE06's highest frequency was typically 2 or 3% off, more if soft. Our DFT code gives the force constants, or VASP the forces on displaced atoms, from which our own scripts take them. The scripts impose the crystal's symmetry and the acoustic sum rule, and find the modes."}, "notes": ["Our DFT code calculated the vibrations at Γ from displacements in r²SCAN+D4, for the relaxed crystal."], "structure": {"cell": {"a": 11.543, "b": 3.84, "c": 11.248}, "sites": [["Sb", "4c", 0.0303, 0.25, 0.1733], ["Sb", "4c", 0.3537, 0.25, 0.9653], ["S", "4c", 0.0493, 0.25, 0.6218], ["S", "4c", 0.2035, 0.25, 0.3099], ["S", "4c", 0.376, 0.25, 0.561]], "relaxed_in": "r²SCAN+D4", "starting_structure": "a measured one from the Crystallography Open Database"}, "values": {"lowest_optical_vibration_at_Γ_in_cm⁻¹": 23, "highest_vibration_at_Γ_without_the_longitudinal_shift_in_cm⁻¹": 346}, "notes_on_the_results": {"notes": ["Optical vibrations at Γ in cm⁻¹, each with the element that has the largest share of its kinetic energy: 23 (84% Sb), 32 (72% Sb), 37 (98% Sb), 39 (98% Sb), 42 (73% Sb), 46 (90% Sb), 46 (85% Sb), 49 (86% Sb), 51 (88% Sb), 60 (89% Sb), 62 (89% Sb), 62 (71% Sb), 67 (67% Sb), 73 (82% Sb), 76 (73% Sb), 85 (63% Sb), 88 (79% Sb), 105 (85% Sb), 111 (73% S), 114 (84% Sb), 119 (83% S), 122 (84% Sb), 124 (58% S), 127 (80% Sb), 129 (68% S), 156 (94% S), 158 (92% S), 189 (100% S), 190 (96% S), 192 (97% S), 192 (99% S), 202 (95% S), 205 (95% S), 208 (100% S), 209 (85% S), 209 (100% S), 209 (85% S), 226 (89% S), 228 (89% S), 237 (93% S), 238 (93% S), 247 (82% S), 250 (82% S), 257 (86% S), 258 (86% S), 269 (87% S), 274 (88% S), 288 (84% S), 301 (82% S), 305 (90% S), 308 (86% S), 314 (89% S), 317 (83% S), 317 (86% S), 318 (85% S), 334 (79% S), 346 (80% S). In a polar crystal these are the transverse frequencies.", "Each element's frequency in cm⁻¹, if one of its atoms moved in every primitive cell, all in step, with the other atoms held, as a root mean square over sites and directions: Sb 124 and S 228. That leaves out the forces between an atom and its own copies, the nearest 3.8 Å away, so an atom that moved alone could be far faster. The root mean square of all the frequencies at Γ, with the three acoustic ones as zero, is 193 cm⁻¹."]}, "run_times": {"this_calculation": ["Our DFT code, r²SCAN+D4 finite-difference Γ-point phonons with their ground state (20 atoms, 32 k-points): 2.8 min on 16 vCPUs (Intel Xeon)."]}}